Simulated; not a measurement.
{"formula": "NiTiO3", "space_group": "R-3", "property": "relaxed structure and ground state", "method": {"name": "rev-vdW-DF2", "program": "VASP 6.6.1", "in_general": "The crystal is relaxed with density functional theory in VASP, a plane-wave PAW code, using rev-vdW-DF2, a nonlocal van der Waals functional, with spin. DFT starts from a learned potential's guess (PET-MAD or PET-OMat) where that lies near the starting structure, and from the starting structure too where the guess goes far. A few collinear magnetic orders are tried wherever a moment survives, and the relaxation keeps the starting symmetry unless such an order lowers it. All this is at 0 K, for perfectly ordered crystals, without zero-point energy, spin–orbit coupling or a Hubbard U. VASP gives the energies, forces and stresses, and our own optimiser moves the atoms and the cell, with the stress corrected for the finite cutoff.", "caveats": ["This functional's exchange is a GGA's, which makes a magnetic insulator's gap far too narrow, or closes it. In our test rev-vdW-DF2 gave NiCl₂ 1.0 eV, where HSE06 gave 4.2."]}, "notes": ["This functional's exchange is a GGA's, which makes a magnetic insulator's gap far too narrow, or closes it. In our test rev-vdW-DF2 gave NiCl₂ 1.0 eV, where HSE06 gave 4.2."], "values": {"volume_Å3_per_atom": 10.02, "density_g_per_cm3": 5.12, "formation_energy_eV_per_atom": -2.234, "band_gap_eV": 1.05, "least_direct_gap_eV": 1.17, "magnetic_order": "antiferromagnetic", "net_spin_moment_μB_per_formula_unit": 0.0, "largest_atomic_spin_moment_μB": 1.47}, "structure": {"cell": {"a": 5.039, "c": 13.677}, "sites": [["Ni", "6c", 0, 0, 0.151], ["Ti", "6c", 0, 0, 0.3561], ["O", "18f", 0.0124, 0.6981, 0.2524]], "relaxed_in": "rev-vdW-DF2", "starting_structure": "a measured one from the Crystallography Open Database", "before_relaxation": {"space_group": "R-3", "cell": {"a": 5.032, "c": 13.792}, "sites": [["Ni", "6c", 0, 0, 0.1494], ["Ti", "6c", 0, 0, 0.3555], ["O", "18f", 0.0178, 0.7027, 0.2545]]}}, "measured": ["Measured at an unlisted temperature: a = 5.032 Å and c = 13.792 Å (Liferovich and Mitchell, Physics and Chemistry of Minerals, 2005; COD 9007389). The relaxed volume is 0.6% smaller. In the measured cell, the relaxed fractional coordinates put every atom within 0.04 Å of its measured place."], "notes_on_the_results": {"notes": ["Relaxed NiTiO₃: space group R-3, 10 atoms in the primitive cell, 10.02 Å³ per atom, 5.12 g/cm³", "Neighbours: Ni has 6 O (3 at 2.03 and 3 at 2.08 Å) [NiO₆ octahedron, angles 80 to 100°]. Ti has 6 O (3 at 1.88 and 3 at 2.10 Å) [TiO₆ octahedron, uneven bonds, angles 79 to 103°]. O has 2 Ti at 1.88 and 2.10 Å and 2 Ni at 2.03 and 2.08 Å. The shortest Ni–Ti distance is 2.81 Å, Ni–Ni 2.94 Å and Ti–Ti 2.98 Å.", "Formation energy: −2.234 eV per atom, from ferromagnetic fcc Ni (space group Fm-3m), ω-Ti (space group P6/mmm; rev-vdW-DF2 puts this form 11 meV per atom lower than hcp Ti) and O₂ molecules.", "Magnetism: antiferromagnetic, with no net moment. Spins are parallel out to 2.94 Å, and opposed in all of the Ni–Ni pairs at 4.13 Å and in none at 5.04 Å. The spins form alternating (001) layers, 4.6 Å apart. The moments within atomic spheres, whose radii are about 0.4 of each atom's shortest bond and so grow with it, are Ni ±1.47, Ti ±0.06, O ±0.09 μB.", "This is the lowest state found from nine collinear starts. On the structure relaxed from parallel spins, rougher runs with fewer k-points give the states these energies in meV per Ni, by the share of Ni–Ni pairs that are opposed: this order (none at 2.94 Å and all at 4.13 Å), −14.0; all at 2.94 Å and none at 4.13 Å, −10.7; all at 2.94 Å and all at 4.13 Å, −10.5; 2/3 at 2.94 Å and none at 4.13 Å, −10.3; parallel, 0. With the full k-points, and relaxed only where that promised a gain, this state lies 14.3 meV per Ni below parallel spins. This order promised next to none, so its structure is the one to which the parallel start relaxed. The list leaves out further states, from −7.2 up.", "Band gap (rev-vdW-DF2): 1.05 eV, indirect. The least direct gap is 1.17 eV. That is in the zone of the magnetic cell, which is twice as large as the crystal's primitive cell and folds its bands."]}, "run_times": {"this_calculation": ["VASP, rev-vdW-DF2 single point, 8 runs (10 atoms): from 37 s (98 k-points, light settings) to 2.5 min (6×6×6 k-mesh, spin-polarised) on 16 vCPUs (AMD EPYC), summing to 13 min.", "VASP, rev-vdW-DF2 single point, 7 runs (20 atoms, spin-polarised): from 99 s (49 k-points, light settings) to 3.4 min (64 k-points, light settings) on 32 vCPUs, summing to 17 min.", "The learned potential PET-OMat, finite-difference Hessian to precondition DFT's relaxation, 2 runs (10 atoms): 9 to 10 s each on 4 vCPUs (AMD EPYC).", "VASP, rev-vdW-DF2 relaxation, 2 runs (10 atoms, spin-polarised): 2.3 min (4×4×4 k-mesh, 3 steps) and 9.9 min (98 k-points, 4 steps) on 16 vCPUs (AMD EPYC).", "VASP, rev-vdW-DF2 single point with band energies (20 atoms, 108 k-points, bands at 56 k-points, spin-polarised): 8.9 min on 32 vCPUs (Intel Xeon).", "Together these used 20 vCPU-hours."]}}